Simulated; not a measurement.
{"material": "amorphous Si₈₁Ca₁₉ oxide", "nominal_atomic_percent": {"Ca": 6.76, "O": 64.41, "Si": 28.83}, "how_its_cells_were_made": "The learned potential PET-MAD-S 1.6 cooled 6 melts of about 101 atoms (starting temperature 4100 to 4300 K) at 90 to 94 K/ps, with its pressure corrected to DFT's, to 45% of their starting temperature, and then to 300 K in a few ps. VASP, in r²SCAN+rVV10 without spin, then relaxed each glass's atoms and volume at 0 K. Springs kept the hot anions from pairing. So fast a quench leaves more disorder than a real glass has, and the composition may really crystallise or unmix.", "cell": "Number 6 of 6. One cell's values scatter about the glass's.", "atoms_in_the_cell": {"Ca": 7, "O": 65, "Si": 29}, "structure": {"method": "A learned potential's quench, last relaxed in r²SCAN+rVV10 by our DFT code.", "cubic_cell_side_angstrom": 11.1, "positions_angstrom": {"Ca": [[4.94, 2.01, 6.19], [9.43, 5.0, 3.85], [6.86, 6.27, 0.82], [6.21, 5.57, 7.79], [9.19, 4.04, 8.06], [1.96, 8.51, 7.94], [5.0, 8.83, 1.97]], "O": [[4.45, 6.17, 4.84], [10.77, 8.28, 7.8], [8.39, 6.21, 7.79], [5.62, 10.05, 7.0], [5.57, 7.78, 8.3], [3.27, 10.33, 2.62], [9.97, 2.63, 9.43], [0.42, 1.38, 0.07], [6.64, 1.44, 4.86], [8.85, 6.16, 1.85], [1.57, 7.79, 5.57], [2.78, 10.35, 8.88], [2.73, 8.75, 0.85], [6.86, 3.87, 0.64], [5.37, 9.96, 9.65], [7.8, 9.35, 4.63], [8.72, 0.31, 3.02], [9.45, 10.62, 7.15], [0.82, 10.27, 6.8], [0.79, 10.56, 1.74], [4.82, 1.01, 8.31], [2.95, 4.56, 9.11], [1.14, 4.67, 2.36], [7.36, 0.24, 8.58], [2.05, 5.8, 4.54], [10.67, 9.27, 4.95], [0.22, 5.39, 0.03], [0.34, 1.7, 6.12], [3.69, 4.4, 3.07], [10.65, 7.84, 0.96], [8.39, 8.9, 8.86], [7.01, 3.59, 8.89], [2.27, 3.59, 0.28], [2.77, 1.0, 6.88], [5.17, 6.68, 2.37], [8.98, 1.49, 0.61], [8.59, 8.84, 2.26], [5.83, 5.53, 10.05], [4.37, 4.0, 6.95], [1.9, 0.24, 4.57], [8.12, 6.58, 4.49], [2.85, 6.14, 7.07], [2.22, 1.55, 2.24], [2.63, 6.16, 0.69], [6.41, 7.66, 6.0], [4.33, 1.1, 3.96], [10.37, 4.08, 5.75], [8.38, 3.01, 2.68], [8.98, 8.23, 6.49], [3.85, 8.22, 6.19], [3.67, 7.77, 9.81], [5.92, 8.11, 0.1], [1.56, 8.48, 3.15], [1.17, 7.59, 10.1], [6.07, 1.92, 2.23], [10.57, 7.19, 3.52], [2.66, 1.92, 9.39], [4.76, 3.1, 10.43], [9.72, 11.07, 9.76], [6.23, 4.47, 3.2], [1.61, 3.82, 7.03], [6.35, 10.53, 2.93], [9.74, 6.89, 9.67], [1.62, 3.25, 4.49], [10.76, 1.81, 2.54]], "Si": [[0.65, 3.28, 5.84], [4.89, 5.49, 3.4], [6.82, 3.34, 2.17], [1.4, 0.5, 6.11], [10.04, 1.43, 10.42], [9.2, 7.57, 8.19], [0.54, 8.13, 4.35], [3.01, 6.78, 5.55], [7.95, 10.02, 3.21], [8.75, 10.47, 8.61], [9.6, 7.51, 2.19], [5.21, 8.35, 9.8], [2.57, 7.5, 10.92], [2.9, 0.63, 3.39], [2.16, 4.5, 3.62], [1.95, 9.52, 2.04], [10.9, 6.92, 10.74], [3.17, 0.7, 8.48], [6.14, 3.96, 10.19], [3.19, 3.28, 10.08], [7.88, 7.86, 5.34], [5.85, 10.86, 8.42], [9.18, 1.64, 2.2], [1.56, 4.92, 0.81], [5.32, 8.47, 6.82], [2.97, 4.57, 7.49], [0.79, 1.11, 1.59], [5.94, 0.96, 3.54], [10.4, 9.42, 6.59]]}}, "density": {"method": "The volume that VASP's r²SCAN+rVV10 gave after the learned potential's quench.", "known_error": "It was 4% from the measured density (root mean square) in 45 oxide glasses and dense films.", "g_per_cm3": 2.59}, "thermal_conductivity": {"method": "Calculated by the harmonic theory of Allen and Feldman, in r²SCAN+rVV10 without spin, by our plane-wave PAW DFT code. That relaxed the cell's atoms again at its volume, to 0.003 eV/Å, and found its force constants by perturbation theory, at 500 eV and Γ. They were interpolated to 4×4×4 wavevectors, with the long-ranged forces of the Born charges. A mode's diffusivity sums its couplings to the others by the heat flux, and we gave that sum's delta function a Gaussian's standard deviation of 1.4 meV, which is four spacings of the lower half of the modes. The modes have Bose–Einstein statistics, and the structure is frozen at every temperature. Anharmonicity, the long free paths of sound waves, any electrons' heat and a film's interfaces are left out.", "known_error": "It usually reads low, and it failed its check on films. For about 55 bulk oxide glasses at room temperature, it gave a median 0.8 of the measured value, and 0.65 to 1.1 for eight in ten. About a quarter of those were measured as diffusivities, which we multiplied by our own heat capacities. For 19 oxide and nitride films the median was 0.8 too, but that range was 0.5 to 1.6, and it predicted the changes between one laboratory's films no better than assuming none. In–Zn and In–Ga–Zn oxides read 0.45 to 0.75, and no oxide of Hf or Zr could be checked. Other temperatures are nearly unchecked, and the cold values can be much lower still, as Si₃N₄'s was at 100 K.", "at_300_k_w_per_m_k": 0.846, "along_x_y_and_z_at_300_k_w_per_m_k": [0.828, 0.784, 0.926], "by_temperature_w_per_m_k": {"100 K": 0.42, "150 K": 0.584, "200 K": 0.699, "250 K": 0.783, "300 K": 0.846, "400 K": 0.934, "500 K": 0.989, "600 K": 1.03}}, "dielectric_response": {"method": "Perturbation theory in r²SCAN+rVV10 by our DFT code, on a shifted 2×2×2 mesh, with the ions' part from the harmonic modes at Γ. One soft mode can dominate that part in a cell.", "known_error": "These weren't themselves checked against measurements. In 356 oxide cells both constants were a median 2% above those of a method in VASP, whose static constant erred by about 25% against measured oxides. That one was 1.6 to 1.8 times too high for five of nine films with much La or Zr, and only 0.4 to 0.6 of the four highest measured constants, those of Nb₂O₅, SrTa₂O₆, LaLuO₃ and a bismuth borate.", "electronic_dielectric_constant": 2.44, "static_dielectric_constant": 5.64, "mean_born_charges_e": {"Ca": 2.34, "O": -1.68, "Si": 3.2}}, "run_times": ["r²SCAN+rVV10 relaxation, perturbation theory with a field and Allen–Feldman sums in our DFT code (101 atoms): 419 s on 16 vCPUs (AMD EPYC)."]}